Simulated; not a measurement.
{"formula": "InTa3(PO4)6", "space_group": "Pc", "property": "refractive index and optical absorption", "method": {"name": "r²SCAN by independent particles, moved to HSE06's gap, without excitons, local fields, phonons or spin–orbit coupling", "program": "dft", "known_error": "In our tests on 54 crystals with direct gaps over 1.2 eV, it missed the refractive index measured below the gap by 3% on average, while Abbe numbers were about a quarter too high, and absorption near the edge was often only half the measured."}, "notes": ["The onsets share the error of HSE06's gap. In our tests on 35 oxides of early transition metals to which it gave over 4 eV, HSE06's gap was always wider than the measured one, mostly an edge of absorption, by 1.0 eV on average.", "Coordinates of k are in the reciprocal axes of the conventional cell.", "The remaining notes are on the crystal's structure and ground state.", "In a wide-gap oxide of Ti, V, Nb, Ta, Mo or W, the gap in r²SCAN is typically 0 to 15% below the measured edge of absorption, by our tests."], "caution": "Some of these results are doubtful; see the notes after them.", "structure": {"cell": {"a": 8.687, "b": 8.8, "c": 14.916, "beta": 125.13}, "sites": [["In", "2a", 0.001, 0.2182, 0.0006], ["Ta", "2a", 0.2389, 0.2181, 0.7386], ["Ta", "2a", 0.5083, 0.2838, 0.5058], ["Ta", "2a", 0.7405, 0.2826, 0.2375], ["P", "2a", 0.1157, 0.1407, 0.4737], ["P", "2a", 0.3428, 0.3625, 0.9762], ["P", "2a", 0.408, 0.1379, 0.2642], ["P", "2a", 0.6198, 0.3673, 0.7635], ["P", "2a", 0.8351, 0.002, 0.6183], ["P", "2a", 0.9086, 0.4985, 0.6267], ["O", "2a", 0.0107, 0.1028, 0.6934], ["O", "2a", 0.0777, 0.0254, 0.9513], ["O", "2a", 0.093, 0.4069, 0.6904], ["O", "2a", 0.1752, 0.1877, 0.5888], ["O", "2a", 0.1828, 0.3672, -0.0126], ["O", "2a", 0.2259, 0.199, 0.1694], ["O", "2a", 0.2743, 0.1845, 0.4611], ["O", "2a", 0.3052, 0.2497, 0.8858], ["O", "2a", 0.3777, 0.4801, 0.4449], ["O", "2a", 0.3901, 0.0306, 0.7855], ["O", "2a", 0.4604, 0.3361, 0.7778], ["O", "2a", 0.4712, 0.2278, 0.3691], ["O", "2a", 0.537, 0.3376, 0.6422], ["O", "2a", 0.5296, 0.3125, 0.0828], ["O", "2a", 0.5705, 0.1505, 0.2503], ["O", "2a", 0.6566, 0.0978, 0.5746], ["O", "2a", 0.663, 0.4603, 0.2832], ["O", "2a", 0.7475, 0.3828, 0.5623], ["O", "2a", 0.7874, 0.2684, 0.8351], ["O", "2a", 0.8341, 0.0651, 0.0259], ["O", "2a", 0.8343, 0.1182, 0.1937], ["O", "2a", 0.8972, 0.3928, 0.0469], ["O", "2a", 0.8896, 0.4255, 0.2134], ["O", "2a", 0.9443, 0.2404, 0.3903]], "relaxed_in": "r²SCAN", "starting_structure": "a guess, made by putting other elements into another crystal's structure, and relaxing or resizing it with learned potentials"}, "values": {"refractive_index_at_long_wavelengths": 1.73, "electronic_permittivity": 2.99, "refractive_index_at_589_nm": 1.76, "birefringence_at_long_wavelengths": 0.005, "birefringence_at_589_nm": 0.006, "abbe_number": 37, "onset_of_direct_absorption_at_1_per_μm_eV": 5.53, "onset_above_band_gap_eV": 0.06, "onset_of_direct_absorption_at_10_per_μm_eV": 5.65, "direct_absorption_at_589_nm_per_μm": 0, "efficiency_of_an_ideal_solar_cell_0.5_μm_thick_by_direct_absorption_percent": 0.0}, "ground_state": {"method": "r²SCAN", "program": "dft", "energy_above_hull_meV_per_atom": 0, "magnetic_order": "none"}, "notes_on_the_results": {"notes": ["Every transition is moved up by 1.16 eV, which makes the least direct gap 5.52 eV, as in HSE06. The band gap in HSE06 is 5.47 eV, and without phonons nothing is absorbed between the two.", "The transition across r²SCAN's least direct gap, at a point near k = (0.46, 0.5, −0.6), is weak: its Kane energy 2|p|²/m is 0.12 eV, as a mean over polarisations. Several states lie at each end, and the Kane energy is summed over those at one end. The first transition at that point whose mean Kane energy is 1 eV or more lies 0.58 eV higher.", "The polarisations' onsets lie close together: their spread, from where one reaches 1 per μm to where all do, is 0.01 eV.", "Up to 13 eV, the mean ε₂, smoothed by 0.1 eV, has peaks of 4.0 at 6.4 eV and 0.97 at 9.7 eV.", "Spin–orbit coupling, which is left out, narrows the least direct gap by 0.08 eV, and may move the onsets by as much."]}, "run_times": {"this_property": ["HSE06 single point with band energies (68 atoms, 8 k-points, bands at 8 k-points): 2.1 min on 32 vCPUs (Intel Xeon).", "r²SCAN single point with independent-particle optics (68 atoms, 24 k-points, 12-point k-mesh for the optics, 456 bands, k·p interpolation between the k-points): 61 s on 16 vCPUs (AMD EPYC).", "r²SCAN single point with independent-particle optics (68 atoms, 24 k-points, 1 k-point for the optics, 145 empty bands): 68 s on 16 vCPUs (AMD EPYC).", "Together these used 1.7 vCPU-hours."]}}